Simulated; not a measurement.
{"fragment": "Si", "formula": "Si", "face": "Mo(110)", "about": "Part of a network of reactions for the thermal atomic layer deposition of Mo on itself. The slab was cut from the crystal at rev-vdW-DF2's lattice (a = 3.149 Å), and is 6.7 Å thick, with its lowest 50% of atoms held. In rev-vdW-DF2's tests of this slab with Cl, CO and an adatom, a finer k-mesh than the energies' moved an energy of adsorption by up to 0.03 eV (1.5%), a wider cell (where the site was the same) by 0.02 eV (0.8%), and more held layers by 0.02 eV (0.9%), where the percentages are of those energies' mean size. ", "method": "Plane-wave PAW DFT. rev-vdW-DF2 made the structures and vibrations, from starts that learned potentials proposed, and r²SCAN+rVV10, optB88-vdW and RPBE are single points on those structures. optB88-vdW is close kin to rev-vdW-DF2, so their agreement shows little, and RPBE has no dispersion, so it binds large fragments too weakly. A star marks what is adsorbed. Each fragment is alone in its cell on a clean face, where a film that grows is crowded and rough. Energies are electronic, with no zero-point energy unless they say so. The slab is Mo64, with its lowest 32 atoms held, in a cell of 1.12 nm² by 22.5 Å, with a dipole correction. Its k-mesh is 2×2 shifted for structures and 3×3 for energies, which are extrapolated from a Gaussian smearing of 0.2 eV. Each energy had a search for lower electronic states. rev-vdW-DF2's also tested for a magnet, and the other methods have spin only where it found one. Free molecules and solids were relaxed in rev-vdW-DF2 too, in cells and meshes of their own, and each method has one cutoff for them and the slab. Atoms count as bonded within 1.22 times the sum of their covalent radii plus 0.1 Å, and hollows of different stacking aren't told apart. Wavenumbers are with the slab held still, so by the reduced mass the stretch of a bond to one of its atoms is too low, by up to about half where that atom is much the lighter.", "search": "The learned potential PET-MAD relaxed 32 starts, which were made by docking it at random sites. Another learned potential relaxed 48 more starts. DFT relaxed 1 of the proposed structures.", "known_errors": ["Against 9 binding energies of H, O and small molecules on Ru, Rh and Ir, derived from measurements, the mean absolute error was 0.33 eV (29% of the mean size) in rev-vdW-DF2, 0.49 (43%) in r²SCAN+rVV10, 0.33 (29%) in optB88-vdW and 0.29 (25%) in RPBE. In rev-vdW-DF2, all of them were too strong. RPBE's error is mostly that of NH₃ and two alkanes, which it binds too weakly or not at all. In rev-vdW-DF2, 7 differences between them of over 0.2 eV (0.61 on average) were 25% off, and 100% had the right sign. So rev-vdW-DF2 missed our pass mark (0.2 eV and 25%, with differences under 50% off and 85% right in sign). Trends between faces are barely tested. No measured case had a halogen, a precursor or a large ligand, or was on Mo or a compound.", "No measured case had B, Si, P, a bare cluster or a C–C scission, and the error in an energy of formation grows with each atom.", "A random 75 early fragments were searched again, about three times as hard and from another seed. In rev-vdW-DF2 that found a state over 0.1 eV lower (3% of a mean formation energy) in 6 of them, by at most 0.8 eV. The larger ones among them had had about 50 to 65 starts on PET-MAD, where later ones have 112."], "formation_energy_eV": {"reaction": "SiH4(g) → Si* + 2 H2(g)", "rev-vdW-DF2": -1.16, "r²SCAN+rVV10": -1.19, "optB88-vdW": -1.05, "RPBE": -0.89, "range": "0.30 eV, 28% of their mean size (0.14 eV without RPBE)", "signs": "agree"}, "in_rev-vdW-DF2": {"bonded": "Si to 4 Mo", "bonds_to_the_slab_Å": {"Si1–Mo(s)": [2.43, 2.43, 2.79, 2.79]}, "bader_charge_e": -0.31, "work_function_eV": {"clean": 4.84, "with_it": 4.89}, "d_band_centre_of_the_bonded_atoms_when_clean_eV": -0.21, "largest_move_of_a_slab_atom_Å": 0.09, "wavenumbers_cm-1": "138 259 319", "structure_Å": "Si1 0.00 0.00 1.78; Mo(s) -0.96 -1.36 0.01; Mo(s) -1.80 1.28 0.08; Mo(s) 1.80 -1.27 0.08; Mo(s) 0.96 1.36 0.01"}, "run_times": ["a search for a fragment's poses with the learned potential PET-MAD (65 atoms): 43 s on 16 vCPUs (AMD EPYC).", "relaxations with a learned potential, and not DFT (65 atoms): 5 s on one shared H100.", "rev-vdW-DF2 relaxation of a slab, 2 runs (64 to 65 atoms): 29 to 36 s each on 16 vCPUs (AMD EPYC).", "rev-vdW-DF2 single point on a slab, with a search for lower electronic states, 3 runs (64 to 65 atoms): 19 to 314 s each on 16 vCPUs (AMD EPYC).", "r²SCAN+rVV10 single point on a slab, with a search for lower electronic states, 2 runs (64 to 65 atoms): 108 to 123 s each on 16 vCPUs (AMD EPYC).", "optB88-vdW single point on a slab, with a search for lower electronic states, 2 runs (64 to 65 atoms): 33 to 37 s each on 16 vCPUs (AMD EPYC).", "RPBE single point on a slab, with a search for lower electronic states, 2 runs (64 to 65 atoms): 32 to 36 s each on 16 vCPUs (AMD EPYC).", "rev-vdW-DF2 force constants of an adsorbate by finite differences in the DFT code (65 atoms): 56 s on 16 vCPUs (AMD EPYC)."]}